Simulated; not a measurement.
{"material": "amorphous SiO₂/largely crystalline HfO₂ with an oxide layer of 75% Lu and 25% Ti", "family": "dipole layers between amorphous silica and largely crystalline hafnia", "design": {"dopant": "Lu", "codopant": "Ti", "share": 25}, "added_cations_1e14_per_cm2": {"Lu": 5.44, "Ti": 1.81}, "method": "Learned potentials made this structure. NEP89 quenched the two films, and PET-MAD relaxed them, and then, with every mass set to 25 u, melted the middle of the stack at 5000 K, held it at 3200 K for 4.5 ps, cooled it to 1400 K in 9 ps and then to 100 K, and relaxed it. r²SCAN at 500 eV (PAW, Γ point, dipole correction) then relaxed it for up to 12 steps, towards 0.12 eV/Å. Atoms tagged 0 stayed where the potentials put them, and those tagged 2 moved as one body. The undoped stacks' and crystalline oxides' values were calculated beforehand in the DFT code, with the same PAW files. A threshold shift is the vacuum step of a blank, which is the same stack with a layer of HfO₂, less this stack's.", "check_against_measurements": "This method missed its check: for six elements, differences between mean shifts were 0.32 V off, where 0.25 was allowed and predicting no change gives 0.44. That supports a large change's direction, and not its size. The other quantities are unchecked. No measured shift was compared for Lu. Measured with Ti alone, in other stacks: about +0.25 V for 1 nm of its oxide (Maeng et al., Applied Physics Letters 96, 082905, 2010).", "limits": "There is no silicon channel, gate metal or fixed charge, and the layer was put at the interface by hand. The potentials have no explicit long-range electrostatics. PET-MAD's energies favour large dipoles more than r²SCAN's do, so it probably exaggerates differences between layers. The slab's free faces can set its gap. The melt's height is fixed by an assumed volume for each oxide, which the added thickness mostly repeats.", "note": "This is one small glass. Its step scatters from glass to glass by 0.6 to 1.2 V, depending on the layer, so only the mean of many is a prediction. A state's shares are as the DFT code divides it among the atoms, and another division would give other shares.", "zero_of_the_shifts": "The blank only adds HfO₂ to HfO₂, which should shift nothing, yet its vacuum step lies 0.26 ± 0.05 V from that of the stack with no layer, for an unknown cause. So the zero of these shifts is unsure by about that much, and those from the blank were mostly more negative than the measured ones. This layer's mean shift is negative from the blank and positive from the stack with no layer, so the calculation doesn't show which way it moves a threshold.", "threshold_shift_of_all_cells_V": {"mean": -0.221, "standard_error": 0.071, "cells": 128, "mean_from_the_stack_with_no_layer": 0.044}, "r2SCAN": {"vacuum_step_hafnia_less_silica_eV": -2.269, "slab_gap_eV": 3.585, "highest_filled_state_shares": {"Si": 0.01, "O": 0.83, "Hf": 0.0, "Lu": 0.16, "Ti": 0.0}, "lowest_empty_state_shares": {"Si": 0.0, "O": 0.39, "Hf": 0.61, "Lu": 0.0, "Ti": 0.0}, "threshold_shift_V": 1.022, "largest_force_left_eV_per_angstrom": 0.077, "dopants": {"Lu": {"effective_coordination_number": 4.8, "oxygen_bond_angstrom": 2.18, "share_of_its_oxygens_on_Si": 0.43, "share_of_its_oxygens_on_Hf": 0.57}, "Ti": {"effective_coordination_number": 3.73, "oxygen_bond_angstrom": 1.821, "share_of_its_oxygens_on_Si": 0.75, "share_of_its_oxygens_on_Hf": 0.25}}, "Si_O_Si_bridges": 40, "oxygens_on_one_Si": 16, "O_O_bonds": 0}, "structure_from_the_learned_potentials": {"cell_angstrom": [10.5, 10.5, 29.0], "elements": "Si O O O O O O Si O Si O O Si O Si Si O O O O O O O Si O Si Si Si O Si O O Si O Si O O O Si Si O O O O O O Si Si O O O O O O Si Si O O O O O Si Si O O O O Si O Si O Si Hf O O Hf O O Hf Hf Hf O O Hf O O Hf O O O O O O Hf Hf O O Hf O O O O O O O O Hf O O Hf O O Hf Hf O O Hf O O O O O O Hf O Hf O O O Hf O O O Hf Hf Hf Hf O O O O O Hf Hf Lu Ti O Ti O Lu O O Lu O O O Lu O O O Lu O O Lu O", "tags": "111010101010111010011001010101100011111010010110000111001101001101000001211112221112221121212212111211121112221221221211222121111212212121212222111111111111111111111", "positions_angstrom": [[5.74, 0.586, 11.046], [3.219, 1.85, 9.726], [0.708, 2.545, 9.195], [4.388, 4.452, 6.103], [1.339, 2.286, 18.143], [7.135, 4.186, 6.036], [2.392, 8.424, 11.977], [8.097, 5.47, 6.412], [4.737, 4.435, 15.202], [2.338, 1.19, 5.847], [6.257, 1.508, 9.821], [5.652, 2.505, 7.48], [5.532, 8.127, 9.653], [7.468, 4.91, 10.618], [9.763, 2.776, 9.931], [0.326, 8.301, 8.472], [8.281, 9.264, 11.439], [5.387, 7.601, 8.081], [7.51, 8.94, 7.014], [9.128, 6.718, 11.398], [5.611, 9.646, 10.331], [2.685, 3.723, 7.815], [7.8, 0.941, 7.605], [2.531, 5.043, 11.936], [9.202, 10.196, 5.459], [3.396, 5.195, 14.768], [0.176, 9.542, 5.79], [10.358, 6.024, 16.472], [9.549, 5.746, 5.711], [3.194, 2.105, 11.34], [6.985, 7.519, 10.049], [5.148, 8.707, 5.819], [6.307, 1.23, 8.252], [0.181, 9.492, 7.404], [2.566, 7.672, 10.587], [6.788, 8.948, 18.569], [9.47, 8.292, 9.338], [4.158, 7.576, 10.246], [7.507, 4.506, 9.039], [5.132, 10.328, 6.075], [6.806, 0.968, 12.265], [1.743, 5.409, 5.875], [5.978, 4.854, 8.317], [2.233, 6.068, 10.738], [0.517, 6.892, 7.682], [4.445, 1.181, 11.788], [6.837, 1.255, 13.933], [0.481, 6.482, 6.108], [0.49, 7.967, 5.322], [2.345, 2.781, 5.39], [3.814, 0.568, 5.53], [5.496, 8.54, 13.237], [1.648, 8.374, 9.428], [9.936, 4.194, 10.717], [2.765, 4.144, 6.245], [6.256, 7.944, 6.75], [8.361, 3.066, 9.065], [0.443, 0.121, 15.59], [8.501, 5.274, 7.987], [1.975, 1.587, 12.194], [6.557, 0.323, 5.412], [7.849, 10.387, 6.343], [8.862, 5.114, 11.503], [9.808, 4.769, 15.576], [1.267, 0.123, 5.218], [5.664, 0.697, 14.944], [5.297, 0.058, 7.701], [2.272, 2.344, 8.561], [1.971, 1.234, 7.431], [5.749, 4.013, 6.926], [7.004, 6.656, 6.132], [8.47, 7.924, 10.544], [10.004, 2.234, 23.347], [10.308, 9.798, 18.52], [6.576, 1.445, 17.737], [1.481, 5.615, 19.414], [10.433, 10.085, 12.785], [3.606, 3.982, 23.774], [2.164, 7.481, 22.252], [4.755, 5.731, 23.34], [0.225, 2.477, 19.66], [3.7, 9.308, 18.494], [3.358, 5.911, 18.72], [10.002, 5.733, 23.355], [6.004, 5.732, 21.755], [6.046, 0.48, 23.721], [1.634, 9.329, 19.248], [2.139, 3.791, 20.118], [8.854, 7.484, 23.782], [0.194, 2.334, 14.084], [8.858, 0.49, 23.782], [4.791, 3.571, 19.088], [8.855, 3.982, 23.777], [4.753, 9.228, 23.345], [10.466, 9.066, 16.506], [0.754, 9.226, 21.77], [5.067, 8.647, 16.214], [8.371, 4.508, 18.602], [8.894, 2.246, 18.892], [0.797, 3.984, 23.72], [4.928, 7.529, 20.143], [2.031, 4.345, 14.987], [10.209, 4.44, 19.476], [3.282, 9.23, 21.958], [8.096, 0.219, 14.08], [0.058, 7.308, 15.539], [3.199, 2.222, 18.942], [8.533, 2.234, 21.958], [0.798, 0.483, 23.72], [7.419, 7.483, 22.248], [7.323, 6.203, 19.181], [3.606, 7.481, 23.772], [10.005, 9.232, 23.357], [5.33, 5.698, 19.559], [8.532, 9.235, 21.971], [3.278, 5.731, 21.957], [5.336, 9.442, 19.781], [0.761, 2.232, 21.764], [4.608, 0.943, 19.755], [7.182, 0.391, 20.18], [0.752, 5.736, 21.768], [3.285, 2.23, 21.963], [6.047, 3.988, 23.72], [6.267, 2.144, 19.599], [3.607, 0.479, 23.776], [3.7, 7.413, 17.304], [1.781, 8.522, 17.346], [3.831, 1.87, 17.077], [1.077, 5.728, 17.477], [7.42, 0.484, 22.254], [1.723, 7.521, 20.101], [8.531, 5.734, 21.967], [6.046, 7.478, 23.716], [7.289, 7.34, 17.388], [7.417, 3.984, 22.248], [1.246, 0.598, 13.777], [4.753, 2.231, 23.353], [1.953, 0.677, 20.069], [6.007, 2.238, 21.77], [7.154, 3.935, 20.124], [0.796, 7.483, 23.73], [6.007, 9.227, 21.763], [2.168, 3.981, 22.247], [2.169, 0.48, 22.249], [3.574, 8.141, 13.631], [8.912, 0.251, 12.188], [8.852, 4.702, 13.072], [0.401, 4.045, 14.104], [7.313, 4.14, 16.95], [8.21, 0.122, 18.256], [6.982, 2.78, 14.425], [1.108, 4.688, 12.586], [6.748, 8.886, 14.727], [9.404, 1.544, 10.963], [5.464, 6.438, 17.605], [7.273, 6.872, 15.391], [4.001, 10.47, 16.168], [3.418, 5.745, 13.17], [3.363, 3.718, 11.512], [9.106, 6.287, 17.529], [7.681, 4.85, 14.856], [8.397, 9.076, 16.636], [3.27, 6.691, 15.473], [5.653, 2.823, 16.283], [2.859, 10.037, 14.49]]}, "structure_after_r2SCAN": {"cell_angstrom": [10.5, 10.5, 29.0], "elements": "Si O O O O O O Si O Si O O Si O Si Si O O O O O O O Si O Si Si Si O Si O O Si O Si O O O Si Si O O O O O O Si Si O O O O O O Si Si O O O O O Si Si O O O O Si O Si O Si Hf O O Hf O O Hf Hf Hf O O Hf O O Hf O O O O O O Hf Hf O O Hf O O O O O O O O Hf O O Hf O O Hf Hf O O Hf O O O O O O Hf O Hf O O O Hf O O O Hf Hf Hf Hf O O O O O Hf Hf Lu Ti O Ti O Lu O O Lu O O O Lu O O O Lu O O Lu O", "tags": "111010101010111010011001010101100011111010010110000111001101001101000001211112221112221121212212111211121112221221221211222121111212212121212222111111111111111111111", "positions_angstrom": [[5.777, 0.571, 11.031], [3.243, 1.831, 9.701], [0.722, 2.539, 9.193], [4.388, 4.452, 6.103], [1.462, 2.237, 18.089], [7.135, 4.186, 6.036], [2.388, 8.362, 11.991], [8.097, 5.47, 6.412], [4.847, 4.395, 15.145], [2.338, 1.19, 5.847], [6.277, 1.509, 9.82], [5.652, 2.505, 7.48], [5.542, 8.115, 9.647], [7.479, 4.89, 10.612], [9.772, 2.778, 9.905], [0.326, 8.301, 8.472], [8.284, 9.238, 11.429], [5.387, 7.601, 8.081], [7.51, 8.94, 7.014], [9.138, 6.705, 11.387], [5.647, 9.635, 10.317], [2.685, 3.723, 7.815], [7.8, 0.941, 7.605], [2.584, 5.006, 11.901], [9.202, 10.196, 5.459], [3.489, 5.133, 14.728], [0.176, 9.542, 5.79], [10.471, 5.986, 16.414], [9.549, 5.746, 5.711], [3.238, 2.079, 11.309], [6.988, 7.487, 10.043], [5.148, 8.707, 5.819], [6.307, 1.23, 8.252], [0.181, 9.492, 7.404], [2.566, 7.648, 10.579], [6.895, 8.908, 18.532], [9.46, 8.289, 9.321], [4.158, 7.598, 10.245], [7.509, 4.498, 9.029], [5.132, 10.328, 6.075], [6.848, 0.951, 12.245], [1.743, 5.409, 5.875], [5.978, 4.854, 8.317], [2.282, 6.033, 10.711], [0.517, 6.892, 7.682], [4.486, 1.162, 11.777], [6.909, 1.219, 13.901], [0.481, 6.482, 6.108], [0.49, 7.967, 5.322], [2.345, 2.781, 5.39], [3.814, 0.568, 5.53], [5.573, 8.465, 13.195], [1.637, 8.364, 9.442], [9.96, 4.197, 10.682], [2.765, 4.144, 6.245], [6.256, 7.944, 6.75], [8.367, 3.062, 9.049], [0.532, 0.061, 15.542], [8.501, 5.274, 7.987], [2.013, 1.55, 12.15], [6.557, 0.323, 5.412], [7.849, 10.387, 6.343], [8.882, 5.099, 11.475], [9.902, 4.73, 15.535], [1.267, 0.123, 5.218], [5.736, 0.659, 14.907], [5.297, 0.058, 7.701], [2.272, 2.344, 8.561], [1.971, 1.234, 7.431], [5.749, 4.013, 6.926], [7.004, 6.656, 6.132], [8.472, 7.904, 10.526], [10.129, 2.196, 23.294], [10.408, 9.747, 18.468], [6.696, 1.412, 17.695], [1.604, 5.575, 19.35], [10.472, 10.034, 12.725], [3.731, 3.944, 23.721], [2.289, 7.443, 22.199], [4.88, 5.693, 23.287], [0.351, 2.432, 19.6], [3.802, 9.264, 18.462], [3.477, 5.871, 18.679], [10.127, 5.695, 23.303], [6.129, 5.694, 21.702], [6.171, 0.443, 23.669], [1.737, 9.284, 19.193], [2.261, 3.749, 20.066], [8.979, 7.446, 23.73], [0.251, 2.265, 14.051], [8.983, 0.452, 23.729], [4.913, 3.532, 19.048], [8.98, 3.944, 23.725], [4.878, 9.19, 23.293], [10.565, 9.013, 16.463], [0.879, 9.188, 21.718], [5.142, 8.609, 16.153], [8.5, 4.472, 18.548], [9.026, 2.214, 18.824], [0.922, 3.946, 23.668], [5.035, 7.49, 20.109], [2.141, 4.258, 14.952], [10.339, 4.399, 19.411], [3.407, 9.192, 21.905], [8.169, 0.188, 14.044], [0.172, 7.267, 15.475], [3.324, 2.179, 18.907], [8.658, 2.196, 21.906], [0.923, 0.445, 23.668], [7.544, 7.445, 22.196], [7.448, 6.167, 19.144], [3.731, 7.443, 23.72], [10.13, 9.194, 23.305], [5.446, 5.664, 19.505], [8.657, 9.197, 21.918], [3.403, 5.694, 21.904], [5.442, 9.398, 19.734], [0.886, 2.194, 21.712], [4.734, 0.905, 19.723], [7.319, 0.358, 20.132], [0.877, 5.698, 21.716], [3.41, 2.192, 21.911], [6.172, 3.95, 23.668], [6.394, 2.111, 19.554], [3.732, 0.441, 23.724], [3.81, 7.376, 17.255], [1.889, 8.484, 17.293], [3.959, 1.808, 17.056], [1.196, 5.691, 17.415], [7.545, 0.446, 22.201], [1.825, 7.48, 20.049], [8.656, 5.696, 21.915], [6.171, 7.44, 23.664], [7.404, 7.299, 17.353], [7.542, 3.946, 22.196], [1.297, 0.53, 13.708], [4.878, 2.193, 23.3], [2.07, 0.632, 20.016], [6.132, 2.2, 21.717], [7.293, 3.894, 20.079], [0.921, 7.446, 23.677], [6.132, 9.189, 21.711], [2.293, 3.943, 22.195], [2.294, 0.442, 22.197], [3.64, 8.074, 13.595], [8.958, 0.225, 12.139], [8.893, 4.672, 13.035], [0.503, 3.975, 14.085], [7.407, 4.115, 16.923], [8.322, 0.084, 18.189], [7.069, 2.735, 14.406], [1.168, 4.628, 12.553], [6.837, 8.839, 14.674], [9.423, 1.543, 10.941], [5.575, 6.416, 17.575], [7.354, 6.838, 15.366], [4.063, 10.424, 16.093], [3.479, 5.699, 13.138], [3.429, 3.685, 11.493], [9.229, 6.258, 17.48], [7.76, 4.82, 14.814], [8.492, 9.034, 16.579], [3.362, 6.618, 15.446], [5.754, 2.779, 16.257], [2.931, 9.986, 14.415]]}, "run_times": ["melt and quench of 2 cells with the learned potential PET-MAD, 64 runs (165 atoms): 2,186 to 5,502 s each on 4 vCPUs (AMD EPYC, Intel Xeon).", "r²SCAN relaxation, 128 runs (165 atoms): 105 to 862 s each on 16 vCPUs (AMD EPYC, Intel Xeon).", "HSE06 single point, 4 runs (165 atoms): 472 to 562 s each on 16 vCPUs (AMD EPYC)."]}